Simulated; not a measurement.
{"step": "Si3H8* → SiH3SiH2* + SiH3*", "covered_by": "Cl*, 8 in the cell, or 6.9 a nm²", "face": "NiSi(111)", "about": "Part of a network of reactions for the thermal atomic layer deposition of NiSi on itself. The slab was cut from the crystal at rev-vdW-DF2's lattice (a = 5.156, b = 3.364, c = 5.600 Å), and is 8.2 Å thick, with its lowest 57% of atoms held and Ni and Si outermost. In rev-vdW-DF2 it had the lowest surface energy, by only 1 to 3%, of 39 endings of 9 low-index faces that aren't polar, each in its smallest cell, at chemical potentials midway between those of the film's equilibria with its two neighbouring solids. In rev-vdW-DF2's tests of this slab with Cl, CO and an adatom, a finer k-mesh than the energies' moved an energy of adsorption by up to 0.01 eV (0.8%), a wider cell (where the site was the same) by 0.009 eV (0.7%), and more held layers by 0.03 eV (2.3%), where the percentages are of those energies' mean size.", "method": "Plane-wave PAW DFT in our DFT code. rev-vdW-DF2 made the structures and vibrations, from starts that learned potentials proposed, and r²SCAN+rVV10, optB88-vdW and RPBE are single points on those structures. optB88-vdW is close kin to rev-vdW-DF2, so their agreement shows little. RPBE has no dispersion, so it binds large fragments too weakly, to the slab and to each other. A star marks what is adsorbed. Energies are electronic, with no zero-point energy unless they say so. PET-MAD ran with D3 dispersion. The slab is Ni42Si48, with its lowest 51 atoms held, in a cell of 1.16 nm² by 27.5 Å, with a dipole correction. Its k-mesh is 2×2 shifted for structures and 3×3 shifted for energies, which are extrapolated from a Gaussian smearing of 0.2 eV. Each energy had a search for lower electronic states. rev-vdW-DF2's also tested for a magnet, and the other methods have spin only where it found one. In a bond or a structure the slab's atoms are marked (s) and the layer's (l), and z is from the slab's highest atom under the layer alone. Atoms count as bonded within 1.22 times the sum of their covalent radii plus 0.1 Å, and hollows of different stacking aren't told apart. Wavenumbers are with the slab held still, so by the reduced mass the stretch of a bond to one of its atoms is too low, by up to about half where that atom is much the lighter. The layer is held still too, so the stretch of a heavy atom's bond to one of its light atoms can be several times too low. The layer's copies are spectators, and whatever the equation names is added to them. Every structure has that same count, which stay whole on the slab but are arranged anew, and its energy is taken against the layer alone, as its own search arranged it, which needn't be the lowest way. What is added can squeeze the spectators into the rest of a small cell, which can cost more than on a wide face at this coverage. Only a metal atom that is added, bare or in a complex, may bond to spectators, and not if one of its ligands is their like. Any other bond to one counts as another species, and so as another step. Whether such a layer would form, or last at a process's temperature, isn't tested here. Each reactant and product is at its lowest found, in a cell of its own with the whole layer. But Si3H8* was sought by landing the free molecule, so a lower form may lie behind a barrier. A path may pass through such a form, and the values still count from the given one.", "the_layer_alone_in_rev-vdW-DF2": {"copies_by_their_bonds": {"Cl to 1 Si": 6, "Cl to 1 Ni and 1 Si": 2}}, "search": "The learned potential PET-MAD began 18 scans and 40 guesses with the bonds half made, tried tops in 64 further arrangements of the spectators, and refined the lowest. DFT tried 2 of its lowest paths, and a lower one may exist. Moves between sites, of the spectators too, are taken to be faster than the step.", "known_errors": ["Against 15 barriers of small molecules on Ru, Rh, Ir and NiAl, derived from measurements (three are those of functionals that match molecular beams, one of them RPBE), the mean absolute error was 0.41 eV (46% of the mean size) in rev-vdW-DF2, 0.50 (55%) in r²SCAN+rVV10, 0.35 (39%) in optB88-vdW and 0.16 (18%) in RPBE. On average rev-vdW-DF2 put the 7 from the gas 0.56 eV (77%) too low, the 5 splittings on the surface 0.29 eV (31%) too low and the 3 recombinations 0.28 eV (22%) too high. In rev-vdW-DF2, 29 differences between them of over 0.2 eV (0.87 on average) were 58% off, and 86% had the right sign. So rev-vdW-DF2 missed our pass mark (0.2 eV and 25%, with differences under 50% off and 85% right in sign). RPBE met it. Trends between faces are barely tested. No measured case had a halogen, a precursor or a large ligand, or was on Mo or a silicide.", "That check is of clean faces. Among spectators only two values were checked, water's binding among O on Ru and CO's barrier to burning among O on Rh (with 0.44 of a layer, against the measured 0.5), and the mean absolute error was 0.18 eV (20% of the mean size) in rev-vdW-DF2, 0.33 (37%) in r²SCAN+rVV10, 0.18 (21%) in optB88-vdW and 0.27 (30%) in RPBE. These are too few for a pass.", "A lower arrangement may exist. A fragment that is no step's reactant has seldom had such a start.", "Of 161 random states and tops on covered faces, a search twice as long from another seed found one lower by over 0.1 eV for 29 (18%), by 1.12 eV at most, and only a higher one for 25. It found one for 1 of the 2 that had none.", "In 14 random cases with no spin in the narrower cells, VASP's r²SCAN+rVV10 gave the saddles' heights over their two ends within 0.008 eV of this program's on average (1.0% of their mean size), and 0.04 eV at worst."], "outcome": "The top is a saddle that was converged on DFT's forces, with a negative curvature along its mode. DFT relaxations from its two sides gave the structures before and after it. Those could stop at 0.05 eV/Å, so either may be a shelf and no true minimum.", "top_above_the_reactants_eV": {"covered": {"rev-vdW-DF2": 1.93, "r²SCAN+rVV10": 2.03, "optB88-vdW": 2.17, "RPBE": 2.59, "range": "0.66 eV, 30% of their mean size (0.24 eV without RPBE)"}, "clean": {"rev-vdW-DF2": 0.53, "r²SCAN+rVV10": 0.39, "optB88-vdW": 0.81, "RPBE": 0.87}}, "top_above_the_free_molecule_eV": {"covered": {"rev-vdW-DF2": 1.37, "r²SCAN+rVV10": 1.41, "optB88-vdW": 1.56, "RPBE": 3.23, "range": "1.86 eV, 98% of their mean size (0.19 eV without RPBE)", "signs": "agree"}, "clean": {"rev-vdW-DF2": -0.07, "r²SCAN+rVV10": -0.25, "optB88-vdW": 0.14, "RPBE": 1.15}}, "top_above_the_products_eV": {"covered": {"rev-vdW-DF2": 2.63, "r²SCAN+rVV10": 2.95, "optB88-vdW": 2.73, "RPBE": 2.71, "range": "0.32 eV, 12% of their mean size (0.32 eV without RPBE)"}, "clean": {"rev-vdW-DF2": 1.95, "r²SCAN+rVV10": 1.98, "optB88-vdW": 2.23, "RPBE": 2.26}}, "reaction_energy_eV": {"covered": {"rev-vdW-DF2": -0.71, "r²SCAN+rVV10": -0.92, "optB88-vdW": -0.55, "RPBE": -0.12, "range": "0.80 eV, 139% of their mean size (0.37 eV without RPBE)", "signs": "agree"}, "clean": {"rev-vdW-DF2": -1.43, "r²SCAN+rVV10": -1.6, "optB88-vdW": -1.42, "RPBE": -1.39}}, "rise_of_the_top_from_the_clean_face_eV": {"rev-vdW-DF2": 1.44, "r²SCAN+rVV10": 1.65, "optB88-vdW": 1.43, "RPBE": 2.09, "range": "0.66 eV, 40% of their mean size (0.22 eV without RPBE)", "signs": "agree"}, "rates": {"about": "By transition-state theory, at kT/h over the highest in free energy of the top and the two sides, with no tunnelling, diffusion or count of equivalent paths. Where two fragments meet, a constant is per site, and is to be multiplied by both coverages. The adsorbate's atoms vibrate harmonically on a rigid slab, with imaginary modes and those under 50 cm⁻¹ raised to that, which understates the entropy of what is loosely bound. They leave out the layer's own vibrations and the entropy of its arrangements.", "°C": [200, 300, 400], "forward": {"rev-vdW-DF2_zero_point_change_to_the_top_eV": -0.02, "rev-vdW-DF2_prefactor_over_the_top_at_300_°C_per_s": "3.0e+11", "log10_rate_constant_per_s": {"rev-vdW-DF2": [-8.8, -5.3, -2.8], "r²SCAN+rVV10": [-9.9, -6.2, -3.6], "optB88-vdW": [-11.4, -7.4, -4.6], "RPBE": [-15.8, -11.1, -7.7], "range": [7.0, 5.8, 4.9], "range_without_RPBE": [2.6, 2.1, 1.8]}}, "backward": {"rev-vdW-DF2_zero_point_change_to_the_top_eV": -0.04, "rev-vdW-DF2_prefactor_over_the_top_at_300_°C_per_s": "2.9e+12", "log10_rate_constant_per_s": {"rev-vdW-DF2": [-15.2, -10.3, -6.9], "r²SCAN+rVV10": [-18.6, -13.2, -9.3], "optB88-vdW": [-16.2, -11.2, -7.6], "RPBE": [-16.0, -11.0, -7.5], "range": [3.4, 2.9, 2.4], "range_without_RPBE": [3.4, 2.9, 2.4]}}, "from_the_gas": {"about": "Of an ideal gas that is trapped at every collision, and then either leaves or takes this step, on 15 sites a nm². It assumes a free way to where the path begins, which may be a ready hole in the layer, so the real chance may be orders of magnitude lower.", "collisions_per_site_and_s_at_10_Pa": [8400.0, 7600.0, 7000.0], "log10_chance_per_collision_if_the_way_in_is_free": {"rev-vdW-DF2": [-21.5, -18.8, -16.9], "r²SCAN+rVV10": [-21.9, -19.2, -17.2], "optB88-vdW": [-23.6, -20.5, -18.4], "RPBE": [-41.4, -35.2, -30.9], "range": [19.9, 16.4, 14.0], "range_without_RPBE": [2.1, 1.7, 1.5]}}}, "in_rev-vdW-DF2": {"apart": {"Si3H8*": "Si to 1 Ni; H to 1 Ni", "SiH3SiH2*": "Si to 1 Ni and 1 Si; H to 1 Ni", "SiH3*": "Si to 1 Ni and 1 Si; H to 1 Ni"}, "along_the_path": {"before": {"eV_against_the_top_on_the_structures_mesh": -1.76, "parting_Si1–Si5_Å": 2.35, "bonded": "Si to 1 Ni; H to 1 Ni"}, "top": {"eV_against_the_top_on_the_structures_mesh": 0.0, "parting_Si1–Si5_Å": 2.75, "bonded": "Si to 1 Ni and 1 Si; H to 1 Ni; Si to 1 Ni and 2 Si; H to 1 Si"}, "after": {"eV_against_the_top_on_the_structures_mesh": -1.39, "parting_Si1–Si5_Å": 4.29, "bonded": "Si to 1 Ni and 2 Si; H to 1 Ni (×2); Si to 2 Ni and 1 Si; H to 1 Si"}}, "at_the_top": {"bonds_to_the_slab_Å": {"Si1–Ni(s)": [2.33], "Si1–Si(s)": [2.54], "H4–Ni(s)": [1.57], "Si5–Ni(s)": [2.6], "Si5–Si(s)": [2.75, 2.79], "H7–Si(s)": [1.74]}, "own_bonds_Å": {"Si1–H2": 1.5, "Si1–H3": 1.48, "Si1–H4": 1.68, "Si1–Si5": 2.75, "Si5–H6": 1.5, "Si5–H7": 1.58, "Si5–Si8": 2.39, "Si8–H9": 1.49, "Si8–H10": 1.49, "Si8–H11": 1.49}, "bader_charge_e": 0.11, "bader_charges_e": {"Si1": 1.74, "Si5": 1.16, "Si8": 2.04}, "work_function_eV": {"the_layer_alone": 5.57, "with_it": 5.11}, "wavenumbers_cm-1": "91i 63 74 134 135 188 211 221 270 377 420 457 461 475 584 615 635 661 814 827 904 905 921 1094 1231 1593 1636 2091 2108 2138 2158 2171 2205", "to_the_nearest_spectators_Å": ["H3–Cl(l) 2.45", "H6–Cl(l) 2.60", "H4–Cl(l) 2.62"], "structure_Å": "Si1 0.00 0.00 1.76; H2 -0.53 0.27 3.13; H3 1.01 -1.08 1.90; H4 -1.49 -0.67 1.36; Si5 0.53 2.69 1.84; H6 -0.27 3.94 1.98; H7 1.92 3.29 1.39; Si8 1.11 2.34 4.13; H9 -0.17 2.40 4.90; H10 2.00 3.47 4.52; H11 1.78 1.03 4.37; Si(s) 0.59 1.15 -0.43; Ni(s) -1.26 -0.36 -0.16; Ni(s) -0.22 3.34 -0.57; Si(s) 1.89 4.12 -0.14; Cl(l) 3.43 -1.36 2.07; Cl(l) -2.40 5.42 1.85; Cl(l) -3.96 -1.23 2.02"}}, "notes": ["Si3H8* is bound differently on the clean face (no bond to the slab), so the two faces' values are of unlike states.", "In RPBE the reactant lies above the free molecule at this structure, so barriers and rates from that state mean little there."], "doubts": ["Some of these results are doubtful; see the notes after them."], "notes_on_the_results": {"doubts": ["In rev-vdW-DF2 1 of 6 starts of Si3H8* didn't stay as they were. The lowest of those became SiH3SiH2SiH2* + H*, 0.70 eV above the given state, which may be short-lived.", "In rev-vdW-DF2 3 of 5 starts of Si3H8* on the clean face didn't stay as they were. The lowest of those became SiH3SiH2SiH2* + H*, 0.87 eV below the given state, which may be short-lived."]}, "run_times": ["a search for a fragment's layers with the learned potential PET-MAD (106 atoms): 2,197 s on 16 vCPUs (AMD EPYC).", "anneals by molecular dynamics, and relaxations with a learned potential, and not DFT (98 atoms): 112 s on one shared H100.", "relaxations with a learned potential, and not DFT (98 atoms): 1 s on one shared H100.", "rev-vdW-DF2 relaxation of a slab in our DFT code, 5 runs (98 atoms): 70 to 110 s each on 16 vCPUs (AMD EPYC, Intel Xeon).", "rev-vdW-DF2 single point on a slab in our DFT code, with a search for lower electronic states, 4 runs (98 to 109 atoms): 77 to 470 s each on 16 vCPUs (AMD EPYC, Intel Xeon).", "a search for a fragment's poses with the learned potential PET-MAD (101 atoms): 1,032 s on 16 vCPUs (AMD EPYC).", "a search for a step's saddles with the learned potential PET-MAD, 2 runs (101 to 109 atoms): 2,395 to 4,690 s each on 16 vCPUs (AMD EPYC, Intel Xeon).", "a search for a fragment's poses among spectators with the learned potential PET-MAD (109 atoms): 957 s on 16 vCPUs (AMD EPYC).", "rev-vdW-DF2 search for a saddle and its ends in our DFT code, with the learned potential PET-MAD choosing the steps (109 atoms): 1,071 s on 16 vCPUs (AMD EPYC).", "r²SCAN+rVV10 single point on a slab in our DFT code, with a search for lower electronic states, 2 runs (98 to 109 atoms): 129 to 447 s each on 16 vCPUs (AMD EPYC, Intel Xeon).", "optB88-vdW single point on a slab in our DFT code, with a search for lower electronic states, 2 runs (98 to 109 atoms): 129 to 130 s each on 16 vCPUs (Intel Xeon).", "RPBE single point on a slab in our DFT code, with a search for lower electronic states, 2 runs (98 to 109 atoms): 84 to 96 s each on 16 vCPUs (Intel Xeon).", "rev-vdW-DF2 force constants of an adsorbate by finite differences in our DFT code, 2 runs (109 atoms): 725 to 901 s each on 16 vCPUs (AMD EPYC, Intel Xeon)."]}